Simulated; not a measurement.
{"formula": "Ti5MoPt4", "space_group": "P4/mmm", "property": "magnetic ground state among collinear orders", "method": {"name": "r²SCAN", "program": "dft", "known_error": "On metals with no moment on V to Ni or in an f shell in our tests, it told rightly whether a magnet has a net moment or is an antiferromagnet in 4 of 7, gave moments to 7 of 18 that have no magnetic order, and made weak magnets' moments several times too large. Its competing phases and elements may have used any of our builds. Put on one zero, their energies agreed within 0.13 meV per atom in nine of ten, but about one magnetic run in fifty ended in another state."}, "notes": ["The moments are spins alone, and a site's is that within a sphere whose radius is about 0.4 of its atom's shortest bond.", "A label such as Ti1 counts that element's sites, in the structure's order.", "The values with spin–orbit coupling rest on a further run, with no atom moved and the spins started along c. All the others leave it out."], "caution": "Some of these results are doubtful; see the notes after them.", "values": {"magnetic_order": "antiferromagnetic", "kind_of_order_is_decided_in_this_method": true, "net_moment_μB_per_formula_unit": 0.0, "site_moments_μB": {"Ti1": [0.42, -0.42], "Ti2": [0.37, -0.37], "Ti3": [0.06, -0.06]}, "with_spin_orbit": {"sizes_of_spin_moments_μB": {"Ti": {"from": 0.06, "to": 0.41}}}, "without_it_on_the_same_k_points": {"sizes_of_spin_moments_μB": {"Ti": {"from": 0.06, "to": 0.42}}}, "list_of_orders": [{"order": "the ground state's order (spins opposed in half of the Ti1–Ti1 pairs at 3.28 Å and none of the Ti2–Ti2 pairs at 8.84 Å)", "energy_meV_per_magnetic_atom": -4.7}, {"order": "spins opposed in half of the Ti1–Ti1 pairs at 3.28 Å and all of the Ti2–Ti2 pairs at 8.84 Å", "energy_meV_per_magnetic_atom": -4.6}, {"order": "spins opposed in all of the Ti1–Ti1 pairs at 3.28 Å and all of the Ti2–Ti2 pairs at 8.84 Å (0.5 μB on Ti)", "energy_meV_per_magnetic_atom": -3.7}, {"order": "parallel spins", "energy_meV_per_magnetic_atom": 0}]}, "structure": {"cell": {"a": 3.28, "c": 14.593}, "sites": [["Ti", "1a", 0, 0, 0], ["Ti", "2g", 0, 0, 0.1977], ["Ti", "2g", 0, 0, 0.4013], ["Mo", "1d", 0.5, 0.5, 0.5], ["Pt", "2h", 0.5, 0.5, 0.0973], ["Pt", "2h", 0.5, 0.5, 0.2929]], "relaxed_in": "r²SCAN", "starting_structure": "a calculated one from the Alexandria database"}, "ground_state": {"method": "r²SCAN", "program": "dft", "energy_above_hull_meV_per_atom": 97}, "notes_on_the_results": {"notes": ["By their coarse meshes of k-points, the list's energies can be several meV off.", "Spins are parallel out to 2.89 Å, and opposed in half of the Ti1–Ti1 pairs at 3.28 Å and in half of the Ti2–Ti2 pairs at 3.28 Å. The spins form alternating (100) layers, 3.3 Å apart. DFT often gives a metal weak moments that the real one lacks, so this one's may not be real.", "This is the lowest state found from 13 collinear starts. The list's distances and energies, per magnetic atom, are from rougher runs with fewer k-points, on the structure relaxed from parallel spins. With the two compared states relaxed and with the full k-points, this state lies 6.3 meV per magnetic atom below parallel spins. The list leaves out further states, from −1.4 up. The atoms that count as magnetic here are 3/5 of the Ti.", "In its magnetic order, a distortion strains the crystal by up to 0.2%, which is averaged out in the structure that is given."]}}